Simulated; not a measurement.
{"formula": "BaPbSnBr6", "space_group": "P4_2nm", "property": "Mössbauer parameters", "of": {"nucleus": "119Sn"}, "method": {"name": "r²SCAN+rVV10", "program": "dft", "known_error": "In our tests its isomer shifts missed 27 measured ones by 0.12 mm/s on average, and its splittings were typically a quarter off, and too large for tin(II)."}, "notes": ["The parameters are for atoms at rest. Velocities are for the γ ray of 23.87 keV. The splitting has the sign of eQVzz, for the excited level's tabulated quadrupole moment Q of −132 mb (Stone, IAEA, INDC(NDS)-0833, 2021).", "The isomer shift is against CaSnO₃ or SnO₂, from the density at the nucleus by a straight line that is fitted to the measured shifts of 27 sites. How well it ranks similar crystals hasn't been tested.", "Spin–orbit coupling is left out, which can move the gradients at and beside Pb and Sn. In our tests it moved some heavy elements' by next to nothing, and Bi's in Bi₂Se₃ by over half.", "The remaining notes are on the crystal's structure and ground state.", "Without spin–orbit coupling, the gap in r²SCAN+rVV10 of a halide of Tl or Pb is typically about 10% too narrow.", "With spin–orbit coupling a gap in r²SCAN+rVV10 is usually too narrow, so it needn't be nearer the real one than the gap without."], "values": {"sites": {"Sn": {"isomer_shift_mm_per_s": 4.22, "quadrupole_splitting_mm_per_s": 0.15, "Vzz_1e21_V_per_m2": -1.77, "asymmetry": 0.28, "Vzz_axis": "along c"}}}, "structure": {"cell": {"a": 7.14, "c": 13.917}, "sites": [["Ba", "2a", 0, 0, 0], ["Pb", "2a", 0, 0, 0.332], ["Sn", "2a", 0, 0, 0.6676], ["Br", "4c", 0.1871, 0.1871, 0.5024], ["Br", "4c", 0.2016, 0.2016, 0.8218], ["Br", "4c", 0.2063, 0.2063, 0.1757]], "relaxed_in": "r²SCAN+rVV10", "starting_structure": "a calculated one from the Alexandria database"}, "ground_state": {"method": "r²SCAN+rVV10", "program": "dft", "energy_above_hull_meV_per_atom": 92, "magnetic_order": "none"}, "notes_on_the_results": {"notes": ["By Löwdin's projections, Sn's valence shell holds 1.95 s and 1.41 p electrons, of which the p orbital along the axis of Vzz holds 0.48 electrons, and the two across it 0.46 each on average. These counts move charge from anions to cations, so they compare only between sites with like neighbours, and to about 0.03 electron. In our tests an imbalance of under 0.2 electron followed the gradient poorly. In a few test crystals an s electron was worth about +3.6 mm/s of shift, and a p electron −0.4."]}, "run_times": {"this_property": ["r²SCAN+rVV10 single point with electric field gradients (18 atoms, 64 k-points): 60 s on 4 vCPUs (Intel Xeon).", "r²SCAN+rVV10 single point (18 atoms, 64 k-points): 78 s on 4 vCPUs (Intel Xeon).", "Together these used 9.2 vCPU-minutes."]}}